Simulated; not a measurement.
{"formula": "BaCeCuSe2S", "space_group": "Cmcm", "property": "relaxed structure and formation energy", "method": {"name": "r²SCAN+rVV10", "program": "dft"}, "notes": ["A learned potential took the relaxation's first steps, and DFT finished it. No distortion of lower symmetry was looked for, except any that an order of spins or orbitals brings, so the crystal may be unstable against one.", "The hull is built from a list of measured and predicted phases of these elements, in the same method. Most of those were relaxed by a learned potential and then loosely by DFT, which in a few left the potential's cell as it was.", "In our tests the cohesive energies of 22 transition metals missed by 0.4 eV per atom on average, and a compound carries its elements' errors in proportion.", "Our list of phases has no other structure of this formula, so none was compared.", "r²SCAN leaves the 4f electron of trivalent Ce at the Fermi level, which can make an insulator a metal. A partly filled 4f shell has several states in r²SCAN, and a calculation can end in one that is up to 0.1 eV per atom above the lowest.", "Its gap is called direct or indirect in the zone of the magnetic cell, which is twice as large as the crystal's primitive cell and folds its bands.", "Beside the open 4f shell of trivalent Ce, Eu or Yb, the gap in r²SCAN+rVV10 usually opens at the 4f levels, and was 4 to 8 times too narrow in our tests on five oxides.", "r²SCAN+rVV10 can choose the wrong magnetic order, or give one to a crystal that really has none.", "The moment on Ce is the spin alone, without the orbital moment, which opposes the spin and is usually larger."], "structure": {"cell": {"a": 4.198, "b": 13.764, "c": 10.711}, "sites": [["Ba", "4c", 0, 0.2651, 0.25], ["Ce", "4a", 0, 0, 0], ["Cu", "4c", 0, 0.5312, 0.25], ["Se", "8f", 0, 0.3586, 0.569], ["S", "4c", 0, 0.9386, 0.25]], "relaxed_in": "r²SCAN+rVV10", "before_relaxation": {"source": "a calculated one from the Open Quantum Materials Database", "space_group": "Cmcm", "cell": {"a": 4.214, "b": 14.099, "c": 10.817}, "sites": [["Ba", "4c", 0, 0.2643, 0.25], ["Ce", "4a", 0, 0, 0], ["Cu", "4c", 0, 0.5299, 0.25], ["Se", "8f", 0, 0.3591, 0.5704], ["S", "4c", 0, 0.9353, 0.25]]}}, "values": {"formation_energy_eV_per_atom": -1.886, "energy_above_hull_meV_per_atom": 0, "cohesive_energy_eV_per_atom": 5.08, "band_gap_eV": 0.27, "gap_is_direct": false, "least_direct_gap_eV": 0.28, "density_g_per_cm3": 5.7, "volume_Å3_per_atom": 25.79, "magnetic_order": "antiferromagnetic", "kind_of_order_is_decided_in_this_method": true, "net_moment_μB_per_formula_unit": 0.0, "dimensions_of_bonding": 3, "is_polar": false, "nearest_neighbours_Å": {"Cu–S": 2.46, "Cu–Se": 2.46, "Ce–S": 2.81, "Ba–S": 3.18}, "neighbours": {"Ba": "2 S at 3.18 Å, 6 Se (4 at 3.33 and 2 at 3.65 Å) and 1 Cu at 3.66 Å", "Ce": "2 S at 2.81 Å, 4 Se at 2.96 Å and 4 Cu at 3.43 Å [CeS₂Se₄ octahedron]", "Cu": "2 S at 2.46 Å, 2 Se at 2.46 Å and 4 Ce at 3.43 Å [CuS₂Se₂ tetrahedron, angles 104 to 117°]", "Se": "1 Cu at 2.46 Å, 2 Ce at 2.96 Å and 3 Ba (2 at 3.33 and 1 at 3.65 Å)", "S": "2 Cu at 2.46 Å (117° apart), 2 Ce at 2.81 Å and 2 Ba at 3.18 Å"}, "lowest_mixture_of_other_formulas": [{"formula": "BaCeCuSe3", "space_group": "Pnma", "share_of_atoms": 0.667, "formation_energy_eV_per_atom": -1.835, "structure_is_by_analogy": true}, {"formula": "BaCeCuS3", "space_group": "Cmcm", "share_of_atoms": 0.333, "formation_energy_eV_per_atom": -1.966, "structure_is_by_analogy": true}], "energy_above_that_mixture_meV_per_atom": -7}, "notes_on_the_results": {"notes": ["Through its 6 Se and 2 S, Ba shares faces with 2 Ba, edges with 4 Ba, 6 Ce and 3 Cu, and corners with 4 Ce and 4 Cu. Through its 4 Se and 2 S, Ce shares edges with 6 Ba, 2 Ce and 4 Cu, and corners with 4 Ba and 2 Ce (Ce–S–Ce 145°). Through its 2 Se and 2 S, Cu shares edges with 3 Ba and 4 Ce, and corners with 4 Ba and 2 Cu (Cu–S–Cu 117°).", "The formation energy is relative to bcc Ba, fcc Ce, fcc Cu, trigonal Se and orthorhombic S₈."], "on_the_method": {"known_error": "On compounds with a large volume per atom in our tests, it missed measured formation enthalpies by 0.06 eV per atom and volumes by 1.7% on average. Its competing phases and elements may have used any of our builds. Put on one zero, their energies agreed within 0.13 meV per atom in nine of ten, but about one magnetic run in fifty ended in another state."}}, "run_times": {"relaxation_and_ground_state": ["The learned potential PET-MAD, first guess at the structure, which DFT may not use (12 atoms): 21 s on 4 vCPUs (Intel Xeon).", "r²SCAN+rVV10 single point, 3 runs (12 atoms, 48 k-points, spin-polarised): from 2.1 min (light settings) to 4.5 min on 4 vCPUs (Intel Xeon), summing to 8.9 min.", "r²SCAN+rVV10 single point, 11 runs (spin-polarised): from 44 s (24 atoms, 24 k-points, light settings) to 3.8 min (24 atoms, 72 k-points) on 16 vCPUs (Intel Xeon), summing to 18 min.", "r²SCAN+rVV10 relaxation (12 atoms, 144 k-points, spin-polarised, 8 steps): 6.7 min on 16 vCPUs (Intel Xeon).", "r²SCAN+rVV10 single point (12 atoms, 48 k-points, light settings): 16 s on 4 vCPUs (Intel Xeon).", "r²SCAN+rVV10 single point with band energies, 2 runs (24 atoms, 72 k-points, spin-polarised): 3.2 min (bands at 15 k-points) and 5.6 min (bands at 89 k-points) on 16 vCPUs (Intel Xeon).", "Together these used 9.7 vCPU-hours."]}}